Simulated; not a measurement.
{"formula": "BaPt(SO4)2", "space_group": "C2/m", "property": "Seebeck coefficient against doping and temperature", "of": {"carriers": "holes"}, "method": {"name": "Boltzmann equation at a constant relaxation time, on r²SCAN's bands with spin–orbit coupling", "program": "The DFT code and BoltzTraP2 26.3.1", "known_error": "In our only tests with gaps over 1 eV in r²SCAN, on three oxides and TiCoSb, whose gaps reach 2.2 eV, it fell short of all 14 measured coefficients, typically by a third."}, "notes": ["BoltzTraP2 interpolated the bands from 197 k-points that symmetry leaves distinct, and misses further points near the edges by about 1 meV.", "Each mass is that of one parabolic band with as many holes and the same conductivity or Seebeck coefficient.", "While one sign of carrier conducts, the coefficient depends on how the relaxation time changes with energy, and not on its length. The second set of values has scattering in proportion to the density of states, which in doped crystals missed measurements by more, nearly always falling short, and sometimes had the wrong sign.", "Doping only moves the Fermi level in the static crystal's bands, which is crude at 10²¹ per cm³. Phonon drag and polarons are left out, and whether the crystal can be so doped or so heated isn't calculated.", "The remaining notes are on the crystal's structure and ground state.", "In our tests on compounds of Rh, Ir, Pd, Pt or Au with oxygen or a halogen, the gap in r²SCAN was typically 30 to 50% narrower than HSE06's, which may itself be too wide."], "caution": "Some of these results are doubtful; see the notes after them.", "values": {"net_doping_per_cm3": [1e+18, 1e+19, 1e+20, 1e+21], "seebeck_coefficient_microvolt_per_K": {"300 K": [743, 544, 346, 146], "600 K": [780, 582, 383, 180], "900 K": [802, 603, 405, 203]}, "seebeck_coefficient_with_scattering_by_density_of_states_microvolt_per_K": {"300 K": [752, 553, 356, 166], "600 K": [789, 591, 392, 188], "900 K": [805, 606, 407, 204]}, "seebeck_coefficient_by_axis_microvolt_per_K": {"best conducting": {"300 K": [751, 552, 354, 152], "600 K": [784, 586, 387, 184], "900 K": [804, 606, 407, 205]}, "second": {"300 K": [675, 477, 277, 61], "600 K": [716, 518, 318, 113], "900 K": [751, 552, 354, 153]}, "third": {"300 K": [744, 546, 348, 148], "600 K": [810, 612, 414, 218], "900 K": [838, 640, 442, 243]}}, "conductivity_over_relaxation_time_1e18_per_ohm_m_s": {"300 K": [0.0052, 0.052, 0.52, 4.8], "600 K": [0.004, 0.04, 0.4, 3.7], "900 K": [0.003, 0.03, 0.3, 2.7]}, "conductivity_over_relaxation_time_by_axis_1e18_per_ohm_m_s": {"best conducting": {"300 K": [0.014, 0.14, 1.4, 13], "600 K": [0.011, 0.11, 1.1, 11], "900 K": [0.0085, 0.085, 0.84, 7.8]}, "second": {"300 K": [0.0017, 0.017, 0.16, 1.0], "600 K": [0.00075, 0.0075, 0.073, 0.54], "900 K": [0.00042, 0.0042, 0.041, 0.33]}, "third": {"300 K": [3.1e-05, 0.00031, 0.0031, 0.029], "600 K": [2.7e-05, 0.00027, 0.0027, 0.026], "900 K": [2.4e-05, 0.00024, 0.0024, 0.023]}}, "fermi_level_below_the_valence_band_top_eV": {"300 K": [-0.18, -0.12, -0.05, 0.02], "600 K": [-0.39, -0.27, -0.15, -0.02], "900 K": [-0.62, -0.44, -0.26, -0.07]}, "conductivity_mass_in_electron_masses": {"300 K": [5.4, 5.4, 5.4, 5.8], "600 K": [7.0, 7.0, 7.0, 7.6], "900 K": [9.5, 9.5, 9.5, 10]}, "seebeck_mass_in_electron_masses": {"300 K": [6.9, 6.9, 6.8, 5.9], "600 K": [4.6, 4.6, 4.5, 4.0], "900 K": [3.6, 3.6, 3.6, 3.3]}, "highest_power_factor_over_relaxation_time_1e10_W_per_m_K2_s": {"300 K": 11, "600 K": 12, "900 K": 11}, "doping_at_that_power_factor_per_cm3": {"300 K": 6e+20, "600 K": 9e+20, "900 K": 1e+21}, "seebeck_coefficient_at_that_power_factor_microvolt_per_K": {"300 K": 186, "600 K": 194, "900 K": 203}, "gap_of_these_bands_eV": 2.22}, "structure": {"cell": {"a": 10.57, "b": 5.048, "c": 8.212, "beta": 119.53}, "sites": [["Ba", "2a", 0, 0, 0], ["Pt", "2c", 0, 0, 0.5], ["S", "4i", 0.406, 0, 0.23], ["O", "4i", 0.2853, 0, 0.2657], ["O", "4i", 0.3672, 0, 0.032], ["O", "8j", 0.0027, 0.2592, 0.3145]], "relaxed_in": "r²SCAN", "starting_structure": "a calculated one from the Alexandria database"}, "ground_state": {"method": "r²SCAN", "program": "dft", "energy_above_hull_meV_per_atom": 30, "magnetic_order": "none"}, "notes_on_the_results": {"notes": ["The holes are so heavy that they may hop rather than move in bands, which the calculation assumes.", "The bands have a gap of 2.22 eV, against a gap of 2.28 eV without spin–orbit coupling.", "Within 0.3 eV of their top, the valence bands have maxima at the zone-boundary point k = (0.5, 0.5, −0.5) (one valley) and at the zone-boundary point k = (0.5, 0.5, −0.5) (one valley, 0.20 eV lower). Here k is in the reciprocal axes of the conventional cell. Valleys with a barrier of under 15 meV between them count as one.", "The values without an axis are for grains of all orientations side by side. In so low a symmetry the axes are the conductivity's principal ones, which are found anew at each doping and temperature. It can conduct under 5% as well along the second and along the third as it does at best, so the coefficient there is of little use.", "The highest power factor is sought among the dopings of 10¹⁷ to 10²¹ per cm³ that give the coefficient the carriers' own sign, and leave the Fermi level within 0.5 eV of the gap. At 900 K it is still rising at one of those limits."]}, "run_times": {"this_property": ["r²SCAN+SOC single point with band energies, 2 runs (12 atoms, 60 k-points): 14 s (bands at 58 k-points) and 28 s (bands at 163 k-points) on 16 vCPUs (AMD EPYC).", "BoltzTraP2, band interpolation and Boltzmann transport (12 atoms, 4 bands, 197 irreducible k-points): 3 s on 4 vCPUs (Intel Xeon).", "BoltzTraP2, band interpolation and search for valleys (12 atoms, 4 bands, 197 irreducible k-points): 3 s on 4 vCPUs (Intel Xeon).", "Together these used 12 vCPU-minutes."]}}